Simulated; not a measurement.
{"formula": "RbFeCl4", "space_group": "Pnma", "property": "infrared spectrum", "method": {"name": "r²SCAN+U+rVV10 (U = 2.5 eV on Fe), from the harmonic vibrations at Γ and the Born charges, with those charges from Berry phases, and with the electronic permittivity in HSE06", "program": "dft", "known_error": "In our tests of r²SCAN on 200 measured infrared and Raman lines of 41 crystals, half of the frequencies were within 1.6% and nine in ten within 7%, soft ones worst, but no intensity was compared with a measurement; none of those tests was on a magnet."}, "notes": ["In our tests HSE06's electronic permittivity was 5% below the measured one in MnO, and 7 to 25% below PBEsol+U's in four oxides.", "By symmetry, the optical modes are 11Ag + 7B1g + 11B2g + 7B3g, seen in Raman spectra alone; 10B1u + 6B2u + 10B3u, seen in infrared spectra alone; and 7Au, seen in neither.", "Only a few kinds of bond are examined in naming a mode's motion, so it may also stretch others.", "The lines are at their harmonic, transverse frequencies, and a negative one is imaginary. Stability away from Γ wasn't calculated. Intensities are areas, averaged over directions and for a mole of the formula as it's written. A relative one has the largest as 100, and is null where symmetry forbids the line. Brackets give the direction of the field that is absorbed. Only the main shares of the kinetic energy are given.", "The remaining notes are on the crystal's structure and ground state.", "In our tests on five chlorides and bromides, the gap in r²SCAN with a U was up to 1.5 eV too narrow.", "r²SCAN+U+rVV10 can choose the wrong magnetic order, or give one to a crystal that really has none."], "caution": "Some of these results are doubtful; see the notes after them.", "structure": {"cell": {"a": 10.958, "b": 7.025, "c": 9.267}, "sites": [["Rb", "4c", 0.1848, 0.25, 0.1882], ["Fe", "4c", 0.0682, 0.25, 0.6886], ["Cl", "4c", 0.2364, 0.25, 0.5585], ["Cl", "4c", 0.4005, 0.25, 0.9421], ["Cl", "8d", 0.0739, -0.0021, 0.8303]], "relaxed_in": "r²SCAN+U+rVV10 (U = 2.5 eV on Fe)", "starting_structure": "a measured one from the Crystallography Open Database"}, "values": {"infrared_active_lines": 26, "strongest_line_cm-1": null, "as_calculated_for_the_unstable_structure": {"strongest_line_cm-1": 373, "its_intensity_km_per_mol": 202, "total_intensity_km_per_mol": 706, "highest_polar_longitudinal_frequency_cm-1": 418, "lines": [{"frequency_cm-1": -24, "symmetry": "B2u (∥ b)", "relative_intensity": 5, "raman_active": false, "kinetic_energy": "Cl 77%, Rb 22%", "motion": "turns FeCl₄ groups"}, {"frequency_cm-1": -19, "symmetry": "B1g", "relative_intensity": null, "raman_active": true, "kinetic_energy": "Cl 49%, Rb 46%"}, {"frequency_cm-1": -16, "symmetry": "B3g", "relative_intensity": null, "raman_active": true, "kinetic_energy": "Rb 53%, Cl 46%"}, {"frequency_cm-1": -2, "symmetry": "Au", "relative_intensity": null, "raman_active": false, "kinetic_energy": "Rb 63%, Cl 37%"}, {"frequency_cm-1": 15, "symmetry": "B3u (∥ a)", "relative_intensity": 2, "raman_active": false, "kinetic_energy": "Cl 77%, Rb 22%", "motion": "turns FeCl₄ groups"}, {"frequency_cm-1": 22, "symmetry": "Ag", "relative_intensity": null, "raman_active": true, "kinetic_energy": "Cl 60%, Rb 39%", "motion": "turns FeCl₄ groups"}, {"frequency_cm-1": 23, "symmetry": "B1u (∥ c)", "relative_intensity": 4, "raman_active": false, "kinetic_energy": "Cl 68%, Rb 21%"}, {"frequency_cm-1": 32, "symmetry": "B2g", "relative_intensity": null, "raman_active": true, "kinetic_energy": "Rb 53%, Cl 33%"}, {"frequency_cm-1": 33, "symmetry": "Au", "relative_intensity": null, "raman_active": false, "kinetic_energy": "Cl 97%", "motion": "turns FeCl₄ groups"}, {"frequency_cm-1": 36, "symmetry": "B1g", "relative_intensity": null, "raman_active": true, "kinetic_energy": "Cl 84%", "motion": "turns FeCl₄ groups"}, {"frequency_cm-1": 37, "symmetry": "Ag", "relative_intensity": null, "raman_active": true, "kinetic_energy": "Cl 45%, Rb 43%"}, {"frequency_cm-1": 43, "symmetry": "B3g", "relative_intensity": null, "raman_active": true, "kinetic_energy": "Cl 64%, Fe 29%", "motion": "shifts FeCl₄ groups"}, {"frequency_cm-1": 44, "symmetry": "Au", "relative_intensity": null, "raman_active": false, "kinetic_energy": "Cl 81%, Fe 17%", "motion": "shifts FeCl₄ groups"}, {"frequency_cm-1": 46, "symmetry": "B3u (∥ a)", "relative_intensity": 0, "raman_active": false, "kinetic_energy": "Rb 67%, Cl 28%"}, {"frequency_cm-1": 50, "symmetry": "B2g", "relative_intensity": null, "raman_active": true, "kinetic_energy": "Cl 69%, Rb 22%"}, {"frequency_cm-1": 52, "symmetry": "B3g", "relative_intensity": null, "raman_active": true, "kinetic_energy": "Cl 78%, Rb 20%", "motion": "turns FeCl₄ groups"}, {"frequency_cm-1": 54, "symmetry": "B2u (∥ b)", "relative_intensity": 8, "raman_active": false, "kinetic_energy": "Cl 69%, Rb 30%"}, {"frequency_cm-1": 59, "symmetry": "Ag", "relative_intensity": null, "raman_active": true, "kinetic_energy": "Rb 63%, Cl 26%"}, {"frequency_cm-1": 60, "symmetry": "B3u (∥ a)", "relative_intensity": 0, "raman_active": false, "kinetic_energy": "Cl 58%, Fe 25%, Rb 17%", "motion": "shifts FeCl₄ groups"}, {"frequency_cm-1": 60, "symmetry": "B2g", "relative_intensity": null, "raman_active": true, "kinetic_energy": "Cl 52%, Rb 35%"}, {"frequency_cm-1": 62, "symmetry": "B1g", "relative_intensity": null, "raman_active": true, "kinetic_energy": "Cl 55%, Rb 31%", "motion": "shifts FeCl₄ groups"}, {"frequency_cm-1": 63, "symmetry": "Ag", "relative_intensity": null, "raman_active": true, "kinetic_energy": "Cl 57%, Fe 22%, Rb 21%", "motion": "shifts FeCl₄ groups"}, {"frequency_cm-1": 63, "symmetry": "B1u (∥ c)", "relative_intensity": 8, "raman_active": false, "kinetic_energy": "Rb 51%, Cl 35%"}, {"frequency_cm-1": 65, "symmetry": "Au", "relative_intensity": null, "raman_active": false, "kinetic_energy": "Cl 65%, Rb 33%", "motion": "turns FeCl₄ groups"}, {"frequency_cm-1": 66, "symmetry": "B3g", "relative_intensity": null, "raman_active": true, "kinetic_energy": "Cl 83%, Rb 17%", "motion": "turns FeCl₄ groups"}, {"frequency_cm-1": 71, "symmetry": "B1g", "relative_intensity": null, "raman_active": true, "kinetic_energy": "Cl 84%, Rb 16%", "motion": "turns FeCl₄ groups"}, {"frequency_cm-1": 72, "symmetry": "B2u (∥ b)", "relative_intensity": 3, "raman_active": false, "kinetic_energy": "Cl 78%, Rb 17%", "motion": "turns FeCl₄ groups"}, {"frequency_cm-1": 74, "symmetry": "B1u (∥ c)", "relative_intensity": 1, "raman_active": false, "kinetic_energy": "Rb 86%"}, {"frequency_cm-1": 77, "symmetry": "B2g", "relative_intensity": null, "raman_active": true, "kinetic_energy": "Cl 73%, Fe 17%", "motion": "shifts FeCl₄ groups"}, {"frequency_cm-1": 83, "symmetry": "B1u (∥ c)", "relative_intensity": 0, "raman_active": false, "kinetic_energy": "Cl 76%, Fe 21%"}, {"frequency_cm-1": 89, "symmetry": "B2g", "relative_intensity": null, "raman_active": true, "kinetic_energy": "Rb 62%, Cl 30%"}, {"frequency_cm-1": 93, "symmetry": "Ag", "relative_intensity": null, "raman_active": true, "kinetic_energy": "Cl 51%, Fe 28%, Rb 21%"}, {"frequency_cm-1": 95, "symmetry": "B3u (∥ a)", "relative_intensity": 10, "raman_active": false, "kinetic_energy": "Rb 58%, Cl 30%"}, {"frequency_cm-1": 105, "symmetry": "B1u (∥ c)", "relative_intensity": 2, "raman_active": false, "kinetic_energy": "Cl 93%", "motion": "bends FeCl₄ groups"}, {"frequency_cm-1": 108, "symmetry": "B2g", "relative_intensity": null, "raman_active": true, "kinetic_energy": "Cl 72%", "motion": "bends FeCl₄ groups"}, {"frequency_cm-1": 110, "symmetry": "Ag", "relative_intensity": null, "raman_active": true, "kinetic_energy": "Cl 92%", "motion": "bends FeCl₄ groups"}, {"frequency_cm-1": 112, "symmetry": "B3u (∥ a)", "relative_intensity": 0, "raman_active": false, "kinetic_energy": "Cl 96%", "motion": "bends FeCl₄ groups"}, {"frequency_cm-1": 113, "symmetry": "B2u (∥ b)", "relative_intensity": 1, "raman_active": false, "kinetic_energy": "Cl 98%", "motion": "bends FeCl₄ groups"}, {"frequency_cm-1": 114, "symmetry": "Au", "relative_intensity": null, "raman_active": false, "kinetic_energy": "Cl 69%, Fe 31%", "motion": "bends FeCl₄ groups"}, {"frequency_cm-1": 118, "symmetry": "B3g", "relative_intensity": null, "raman_active": true, "kinetic_energy": "Cl 97%", "motion": "bends FeCl₄ groups"}, {"frequency_cm-1": 119, "symmetry": "B1g", "relative_intensity": null, "raman_active": true, "kinetic_energy": "Cl 93%", "motion": "bends FeCl₄ groups"}, {"frequency_cm-1": 126, "symmetry": "B2u (∥ b)", "relative_intensity": 4, "raman_active": false, "kinetic_energy": "Cl 73%, Fe 26%", "motion": "bends FeCl₄ groups"}, {"frequency_cm-1": 127, "symmetry": "Au", "relative_intensity": null, "raman_active": false, "kinetic_energy": "Cl 96%", "motion": "bends FeCl₄ groups"}, {"frequency_cm-1": 134, "symmetry": "B1u (∥ c)", "relative_intensity": 3, "raman_active": false, "kinetic_energy": "Cl 79%, Fe 19%", "motion": "bends FeCl₄ groups"}, {"frequency_cm-1": 136, "symmetry": "B1g", "relative_intensity": null, "raman_active": true, "kinetic_energy": "Cl 80%, Fe 19%", "motion": "bends FeCl₄ groups"}, {"frequency_cm-1": 138, "symmetry": "B3u (∥ a)", "relative_intensity": 0, "raman_active": false, "kinetic_energy": "Cl 72%, Fe 28%", "motion": "bends FeCl₄ groups"}, {"frequency_cm-1": 138, "symmetry": "B3g", "relative_intensity": null, "raman_active": true, "kinetic_energy": "Cl 76%, Fe 24%", "motion": "bends FeCl₄ groups"}, {"frequency_cm-1": 139, "symmetry": "Ag", "relative_intensity": null, "raman_active": true, "kinetic_energy": "Cl 86%", "motion": "bends FeCl₄ groups"}, {"frequency_cm-1": 142, "symmetry": "B2g", "relative_intensity": null, "raman_active": true, "kinetic_energy": "Cl 78%, Fe 18%", "motion": "bends FeCl₄ groups"}, {"frequency_cm-1": 145, "symmetry": "Ag", "relative_intensity": null, "raman_active": true, "kinetic_energy": "Cl 73%, Fe 21%", "motion": "bends FeCl₄ groups"}, {"frequency_cm-1": 147, "symmetry": "B3u (∥ a)", "relative_intensity": 11, "raman_active": false, "kinetic_energy": "Cl 77%, Fe 20%", "motion": "bends FeCl₄ groups"}, {"frequency_cm-1": 147, "symmetry": "B1u (∥ c)", "relative_intensity": 0, "raman_active": false, "kinetic_energy": "Cl 78%, Fe 17%", "motion": "bends FeCl₄ groups"}, {"frequency_cm-1": 153, "symmetry": "B2g", "relative_intensity": null, "raman_active": true, "kinetic_energy": "Cl 83%, Fe 16%", "motion": "bends FeCl₄ groups"}, {"frequency_cm-1": 336, "symmetry": "B3u (∥ a)", "relative_intensity": 0, "raman_active": false, "kinetic_energy": "Cl 100%", "motion": "stretches Fe–Cl symmetrically"}, {"frequency_cm-1": 337, "symmetry": "B2g", "relative_intensity": null, "raman_active": true, "kinetic_energy": "Cl 100%", "motion": "stretches Fe–Cl symmetrically"}, {"frequency_cm-1": 341, "symmetry": "Ag", "relative_intensity": null, "raman_active": true, "kinetic_energy": "Cl 99%", "motion": "stretches Fe–Cl symmetrically"}, {"frequency_cm-1": 343, "symmetry": "B1u (∥ c)", "relative_intensity": 0, "raman_active": false, "kinetic_energy": "Cl 100%", "motion": "stretches Fe–Cl symmetrically"}, {"frequency_cm-1": 373, "symmetry": "Au", "relative_intensity": null, "raman_active": false, "kinetic_energy": "Cl 55%, Fe 45%", "motion": "stretches Fe–Cl antisymmetrically"}, {"frequency_cm-1": 373, "symmetry": "B2u (∥ b)", "relative_intensity": 100, "raman_active": false, "kinetic_energy": "Cl 55%, Fe 45%", "motion": "stretches Fe–Cl antisymmetrically"}, {"frequency_cm-1": 379, "symmetry": "Ag", "relative_intensity": null, "raman_active": true, "kinetic_energy": "Cl 56%, Fe 44%", "motion": "stretches Fe–Cl antisymmetrically"}, {"frequency_cm-1": 380, "symmetry": "B1u (∥ c)", "relative_intensity": 86, "raman_active": false, "kinetic_energy": "Cl 55%, Fe 45%", "motion": "stretches Fe–Cl antisymmetrically"}, {"frequency_cm-1": 382, "symmetry": "B1g", "relative_intensity": null, "raman_active": true, "kinetic_energy": "Cl 56%, Fe 44%", "motion": "stretches Fe–Cl antisymmetrically"}, {"frequency_cm-1": 383, "symmetry": "B3g", "relative_intensity": null, "raman_active": true, "kinetic_energy": "Cl 56%, Fe 44%", "motion": "stretches Fe–Cl antisymmetrically"}, {"frequency_cm-1": 388, "symmetry": "B3u (∥ a)", "relative_intensity": 30, "raman_active": false, "kinetic_energy": "Cl 56%, Fe 44%", "motion": "stretches Fe–Cl antisymmetrically"}, {"frequency_cm-1": 392, "symmetry": "Ag", "relative_intensity": null, "raman_active": true, "kinetic_energy": "Cl 56%, Fe 44%", "motion": "stretches Fe–Cl antisymmetrically"}, {"frequency_cm-1": 393, "symmetry": "B2g", "relative_intensity": null, "raman_active": true, "kinetic_energy": "Cl 53%, Fe 47%", "motion": "stretches Fe–Cl antisymmetrically"}, {"frequency_cm-1": 394, "symmetry": "B3u (∥ a)", "relative_intensity": 64, "raman_active": false, "kinetic_energy": "Cl 57%, Fe 43%", "motion": "stretches Fe–Cl antisymmetrically"}, {"frequency_cm-1": 405, "symmetry": "B2g", "relative_intensity": null, "raman_active": true, "kinetic_energy": "Cl 57%, Fe 43%", "motion": "stretches Fe–Cl antisymmetrically"}, {"frequency_cm-1": 408, "symmetry": "B1u (∥ c)", "relative_intensity": 6, "raman_active": false, "kinetic_energy": "Cl 53%, Fe 47%", "motion": "stretches Fe–Cl antisymmetrically"}]}}, "ground_state": {"method": "r²SCAN+U+rVV10", "program": "dft", "energy_above_hull_meV_per_atom": 0, "magnetic_order": "antiferromagnetic"}, "notes_on_the_results": {"notes": ["The second strongest line, at 380 cm⁻¹, is 86% as strong as the strongest, so a small error could make them change places. No line or strength counts as a value, since the structure is unstable.", "The Born charges, as means over directions and each element's atoms, are 1.31 for Rb, 2.31 for Fe and −0.90 for Cl. A line's dipole needn't follow from the mean Born charges, since their principal values run from −1.75 to −0.45 for Cl.", "An imaginary frequency means that in r²SCAN+U+rVV10 the crystal would distort along that vibration. Moving the atoms along the vibration at 24i cm⁻¹ would lower the space group to Pna2_1.", "The remaining notes are on the crystal's structure and ground state.", "An atom of Fe has a shortest bond of 2.20 Å, against 2.04 in the starting structure."]}, "run_times": {"this_property": ["r²SCAN+U+rVV10 finite-difference Γ-point phonons with their ground state (24 atoms, 24 k-points, spin-polarised): 11 min on 16 vCPUs (AMD EPYC).", "r²SCAN+U+rVV10 single point with Berry-phase polarisation, 23 runs (24 atoms, 48 k-points, spin-polarised): 27 to 52 s each on 16 vCPUs (AMD EPYC), summing to 15 min.", "HSE06 single point (24 atoms, 8 k-points, spin-polarised): 72 s on 16 vCPUs (AMD EPYC).", "HSE06 DFPT permittivity and Born charges with their ground state (24 atoms, 8 k-points, further k-points of its own for the field's response, spin-polarised): 8.5 min on 32 vCPUs (AMD EPYC).", "Together these used 12 vCPU-hours."]}}